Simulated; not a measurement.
{"material": "ScNi", "structure_type": "space group Pm-3m", "space_group": "Pm-3m (221)", "method": "Plane-wave PAW DFT, on a perfect, fully ordered crystal. r²SCAN, PBEsol and RPBE each relaxed it at 0 K within its space group, and searched its primitive cell for a lower electronic or magnetic state. Each keeps its own lattice. The main method is r²SCAN, whose lattice and moments any further method takes, with no such search. Spin–orbit coupling is left out unless it's named. The linearised Boltzmann equation was solved with harmonic phonons and their couplings from density-functional perturbation theory. It leaves out thermal expansion, anharmonicity, defects, and scattering by other electrons or by spins. A mean resistivity is that of the mean conductivity. A mean free path is the Fermi surface's ρλ over the resistivity, unless it's weighted by the current.", "lab_check": "This method missed its lab check. At room temperature the main method differed from the measured phonon-limited resistivities of 10 compounds by a factor of 1.6 on average (7 too low). Studies of one compound can differ by 70%. It differed from 16 less certain values, most of which include defects' resistance, by a factor of 1.9 on average (15 too low).", "conventional_cell_by_method": {"r²SCAN": {"a_A": 3.1468}, "PBEsol": {"a_A": 3.1222}, "RPBE": {"a_A": 3.2033}}, "primitive_cell_in_r²SCAN": {"vectors_A": [[3.1468, 0.0, 0.0], [0.0, 3.1468, 0.0], [0.0, 0.0, 3.1468]], "fractional_sites": [["Sc", 0.0, 0.0, 0.0], ["Ni", 0.5, 0.5, 0.5]]}, "by_method": {"r²SCAN": {"resistivity_uohm_cm": {"295 K": 8.29, "373 K": 10.6, "673 K": 19.4}, "at_295_K": {"mean_free_path_nm": 8.67, "current_weighted_mean_free_path_nm": 8.95}, "on_the_0_K_Fermi_surface": {"electron_phonon_coupling": 0.269, "transport_coupling": 0.324, "log_mean_phonon_meV": 15.2, "squared_plasma_energy_eV2": 43.4}}, "PBEsol": {"resistivity_uohm_cm": {"295 K": 8.18, "373 K": 10.5, "673 K": 19.3}, "at_295_K": {"mean_free_path_nm": 8.7, "current_weighted_mean_free_path_nm": 8.95}, "on_the_0_K_Fermi_surface": {"electron_phonon_coupling": 0.262, "transport_coupling": 0.308, "log_mean_phonon_meV": 15.3, "squared_plasma_energy_eV2": 41.9}}, "RPBE": {"resistivity_uohm_cm": {"295 K": 8.42, "373 K": 10.8, "673 K": 19.7}, "at_295_K": {"mean_free_path_nm": 8.85, "current_weighted_mean_free_path_nm": 9.09}, "on_the_0_K_Fermi_surface": {"electron_phonon_coupling": 0.248, "transport_coupling": 0.289, "log_mean_phonon_meV": 14.8, "squared_plasma_energy_eV2": 38.4}}}, "mean_resistivity_at_295_K": {"range_across_methods_as_percent_of_their_mean": 2.9, "over_copper's_in_the_same_functional": {"r²SCAN": 5.0, "PBEsol": 5.04, "RPBE": 4.51}}, "convergence_in_r²SCAN_at_295_K": {"meshes": {"electrons": [20, 20, 20], "phonons": [4, 4, 4], "scattering": [20, 20, 20]}, "compared_with": {"electrons": [30, 30, 30], "phonons": [6, 6, 6], "scattering": [28, 28, 28]}, "largest_change_of_the_resistivity_along_an_axis_percent": 0.0}, "run_times": ["r²SCAN relaxation of the crystal, with a search for lower electronic states, in the DFT code (2 atoms): 12 s on 32 vCPUs (AMD EPYC).", "PBEsol relaxation of the crystal, with a search for lower electronic states, in the DFT code (2 atoms): 10 s on 32 vCPUs (AMD EPYC).", "RPBE relaxation of the crystal, with a search for lower electronic states, in the DFT code (2 atoms): 28 s on 32 vCPUs (AMD EPYC).", "r²SCAN phonons and phonon-limited resistivity, in the DFT code, 3 runs (2 atoms): 78 to 542 s each on 32 vCPUs (AMD EPYC, Intel Xeon).", "PBEsol phonons and phonon-limited resistivity, in the DFT code, 2 runs (2 atoms): 123 to 186 s each on 32 vCPUs (AMD EPYC).", "RPBE phonons and phonon-limited resistivity, in the DFT code, 2 runs (2 atoms): 61 to 91 s each on 32 vCPUs (AMD EPYC)."]}